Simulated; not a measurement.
{"formula": "Ca2AgZn4Ge3", "space_group": "P-4m2", "property": "Bader charges", "method": {"name": "r²SCAN, with Bader's analysis of the density", "program": "our DFT code", "known_error": "In our tests on over 100 crystals, our DFT code's and VASP's mean charges of an element differed by 0.01 e in the median, and by about 0.3 e at most, in perchlorates, where our DFT code's match a calculation with all the electrons."}, "notes": ["Sites are numbered by element in the order of the structure's list, and are given only where an element's atoms differ by 0.05 e or more.", "A Bader charge is not an oxidation state: in a salt it's usually smaller, and in an alloy it also counts how the atoms share the space.", "Our own script averages the atoms' charges, and gives any maximum of the density on a bond between two like atoms of a non-metal or metalloid to those atoms.", "Electrons between the atoms, as in an electride, count as an atom's unless the density has a maximum there."], "structure": {"cell": {"a": 4.182, "c": 10.87}, "sites": [["Ca", "2g", 0, 0.5, 0.2546], ["Ag", "1a", 0, 0, 0], ["Zn", "1c", 0.5, 0.5, 0.5], ["Zn", "1d", 0, 0, 0.5], ["Zn", "2g", 0, 0.5, 0.8607], ["Ge", "1b", 0.5, 0.5, 0], ["Ge", "2g", 0, 0.5, 0.6369]], "relaxed_in": "r²SCAN", "starting_structure": "a calculated one from the Alexandria database"}, "values": {"mean_charges_e": {"Ca": 1.41, "Ag": -0.48, "Zn": 0.04, "Ge": -0.84}, "charges_of_unlike_sites_e": {"Zn1": 0.17, "Zn2": 0.16, "Zn3": -0.08, "Ge1": -0.51, "Ge2": -1.01}, "mean_basin_volumes_Å3": {"Ca": 14.4, "Ag": 21.8, "Zn": 16.6, "Ge": 24.4}}, "ground_state": {"method": "r²SCAN", "program": "our DFT code", "energy_above_hull_meV_per_atom": 24, "magnetic_order": "none"}, "run_times": {"this_property": ["Our DFT code, r²SCAN single point with Bader charges (10 atoms, 432 k-points): 38 s on 4 vCPUs (AMD EPYC)."]}}